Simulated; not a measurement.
{"formula": "YZrPt", "space_group": "Pnma", "property": "relaxed structure and formation energy", "method": {"name": "r²SCAN", "program": "dft", "known_error": "On alloys and other crystals with few anions or none in our tests, it missed measured formation enthalpies by 0.05 eV per atom and volumes by 1.5% on average. Its competing phases and elements may have used any of our builds. Put on one zero, their energies agreed within 0.13 meV per atom in nine of ten, but about one magnetic run in fifty ended in another state."}, "notes": ["A learned potential took the relaxation's first steps, and DFT finished it. No distortion of lower symmetry was looked for, except any that an order of spins or orbitals brings, so the crystal may be unstable against one.", "The values with spin–orbit coupling rest on a further run, with no atom moved. All the others leave it out.", "The hull is built from a list of measured and predicted phases of these elements, in the same method. Most of those were relaxed by a learned potential and then loosely by DFT, which in a few left the potential's cell as it was.", "In our tests the cohesive energies of 22 transition metals missed by 0.4 eV per atom on average, and a compound carries its elements' errors in proportion.", "The states at the Fermi level are averaged over about 0.1 eV.", "The formation energy is relative to hcp Y (ferromagnetic in r²SCAN, unlike the real metal; the moments lower that metal by about 40 meV per Y atom), ω-Zr (lower in r²SCAN than its usual form) and fcc Pt."], "caution": "Some of these results are doubtful; see the notes after them.", "structure": {"cell": {"a": 7.165, "b": 4.693, "c": 8.17}, "sites": [["Y", "4c", 0.0163, 0.25, 0.1773], ["Zr", "4c", 0.1467, 0.25, 0.5817], ["Pt", "4c", 0.2745, 0.25, 0.908]], "relaxed_in": "r²SCAN", "before_relaxation": {"source": "a guess, made by putting other elements into another crystal's structure, and relaxing or resizing it with learned potentials", "space_group": "Pnma", "cell": {"a": 7.276, "b": 4.668, "c": 8.055}, "sites": [["Y", "4c", 0.0184, 0.25, 0.1748], ["Zr", "4c", 0.1475, 0.25, 0.5837], ["Pt", "4c", 0.28, 0.25, 0.9078]]}}, "values": {"formation_energy_eV_per_atom": -0.971, "energy_above_hull_meV_per_atom": 0, "cohesive_energy_eV_per_atom": 6.13, "band_gap_eV": 0.0, "states_at_fermi_level_per_eV_per_atom": 0.78, "unenhanced_sommerfeld_coefficient_mJ_per_K2_per_mol_of_atoms": 1.85, "density_g_per_cm3": 9.07, "volume_Å3_per_atom": 22.89, "magnetic_order": "none", "formation_energy_with_spin_orbit_eV_per_atom": -0.978, "band_gap_with_spin_orbit_eV": 0.0, "states_at_fermi_level_with_spin_orbit_per_eV_per_atom": 0.74, "dimensions_of_bonding": 3, "is_polar": false, "nearest_neighbours_Å": {"Zr–Pt": 2.67, "Y–Pt": 2.88}, "neighbours": {"Y": "5 Pt (1 at 2.88, 2 at 3.21 and 2 at 3.36 Å) and 6 Zr at 3.28 to 3.46 Å", "Zr": "4 Pt (1 at 2.67, 2 at 2.80 and 1 at 2.82 Å), 6 Y at 3.28 to 3.46 Å and 2 Zr at 3.42 Å", "Pt": "4 Zr (1 at 2.67, 2 at 2.80 and 1 at 2.82 Å) and 5 Y (1 at 2.88, 2 at 3.21 and 2 at 3.36 Å)"}, "shortest_distances_of_other_pairs_Å": {"Y–Y": 3.74}, "lowest_mixture_of_other_formulas": [{"formula": "Y5Pt3", "space_group": "P4/ncc", "share_of_atoms": 0.444, "formation_energy_eV_per_atom": -1.088, "structure_is_from": "Alexandria"}, {"formula": "Zr3Pt", "space_group": "I-42m", "share_of_atoms": 0.444, "formation_energy_eV_per_atom": -0.63, "structure_is_from": "our own calculations"}, {"formula": "YPt", "space_group": "Pnma", "share_of_atoms": 0.111, "formation_energy_eV_per_atom": -1.351, "structure_is_from": "the Materials Project"}], "energy_above_that_mixture_meV_per_atom": -57}, "notes_on_the_results": {"notes": ["Learned potentials relaxed some other structures of this formula and put them higher, and DFT didn't calculate them, so one may still be lower. The nearest is in space group P-62m, and is estimated to lie about 55 meV per atom higher.", "The relaxed crystal is itself among the listed phases, one built by analogy with a form of HoYPt.", "No lower state came from starting with parallel or opposed spins."]}, "run_times": {"relaxation_and_ground_state": ["The learned potential PET-MAD, first guess at the structure, which DFT may not use (12 atoms): 11 s on 4 vCPUs (Intel Xeon).", "r²SCAN single point, 7 runs (12 atoms): from 15 s (128 k-points, light settings) to 45 s (128 k-points, spin-polarised, light settings) on 4 vCPUs (AMD EPYC), summing to 3.4 min.", "r²SCAN single point, 4 runs: from 11 s (12 atoms, 320 k-points) to 29 s (24 atoms, 64 k-points, spin-polarised, light settings) on 16 vCPUs (AMD EPYC), summing to 82 s.", "r²SCAN relaxation, 2 runs (12 atoms): 18 s (144 k-points, 7 steps) and 22 s (320 k-points, 6 steps) on 16 vCPUs (AMD EPYC).", "r²SCAN single point with band energies (12 atoms, 168 k-points, bands at 170 k-points): 14 s on 16 vCPUs (AMD EPYC).", "r²SCAN single point with density of states (12 atoms, 72 k-points, 576-point k-mesh for the density of states): 13 s on 16 vCPUs (AMD EPYC).", "r²SCAN+SOC single point with density of states (12 atoms, 72 k-points, 576-point k-mesh for the density of states): 57 s on 16 vCPUs (AMD EPYC).", "Together these used 69 vCPU-minutes."]}}